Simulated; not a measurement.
{"formula": "Ta3Sn", "space_group": "P4/mmm", "property": "orbital make-up of the electronic states", "method": {"name": "r²SCAN, with Löwdin's projections of the states", "program": "our DFT code", "known_error": "In our tests on 61 crystals, our DFT code and VASP agreed within 0.05 eV on a centre and 1 point on a share nine times in ten, but another choice of orbitals often changes a share by 10 to 60% of itself, and typically moves a centre by 0.1 eV, or by 0.3 for an early metal's d and 0.7 for a metal's p."}, "notes": ["Our DFT code projects the states on free atoms' orbitals, made orthogonal by Löwdin's method, and our own script averages over energy, so counts and shares are approximate.", "A shell's centre is the mean energy of the middle 80% of its filled states, over all its element's atoms, and its marks are the means around their 10% and 90% points. Its count includes its share of the bonds, so a formally empty shell has one too.", "Energies are from the Fermi level, and states are counted down to −17 eV. A shell may have gaps between its marks, so its centre is a mean and needn't be a level. Weight in a distant band can pull a mark far out, and the centre too.", "Densities of states are of both spins, and are converged to about 5%, except beside narrow peaks and in dips. Those at the Fermi level are averaged over about 0.1 eV, so beside a steep edge they take in its tail.", "The rest of the states lies in shells that aren't named, such as most elements' outer s, or in no orbital, as between the atoms. Most metals' empty p shells aren't projected on, so their neighbours' counts and shares take in part of that weight.", "These states are calculated without spin–orbit coupling, which would split Sn 5p and Ta 5d.", "The remaining notes are on the crystal's structure and ground state.", "r²SCAN puts grey tin, the reference for Sn, about 0.1 eV per atom too far below white tin, the metal (against the real difference in Mehl et al., arXiv:2010.07168). So a metal's formation energy can be about 0.1 eV too high for each Sn atom, as our fit to measured intermetallics also finds, with a wide scatter. That changes its energy above the hull only where elemental Sn is a competing phase."], "structure": {"cell": {"a": 4.444, "c": 3.753}, "sites": [["Ta", "1a", 0, 0, 0], ["Ta", "2e", 0, 0.5, 0.5], ["Sn", "1c", 0.5, 0.5, 0]], "relaxed_in": "r²SCAN", "starting_structure": "a calculated one from the Alexandria database"}, "values": {"filled_shells": {"Ta 5d": {"electrons_per_atom": 4.1, "centre_eV": -2.18, "lower_mark_eV": -4.9, "upper_mark_eV": -0.5}, "Sn 5s": {"electrons_per_atom": 1.2, "centre_eV": -8.98, "lower_mark_eV": -10.2, "upper_mark_eV": -6.1}, "Sn 5p": {"electrons_per_atom": 2.9, "centre_eV": -3.93, "lower_mark_eV": -6.2, "upper_mark_eV": -1.5}}, "states_at_the_fermi_level_per_eV_per_atom": 0.9, "mean_states_per_eV_per_atom_in_ranges_from_the_fermi_level": {"−1.5 to 0 eV": 0.86, "−0.3 to 0 eV": 0.79, "0 to 0.3 eV": 0.68, "0 to 1.5 eV": 0.56}, "shares_at_the_fermi_level_percent": {"Ta 5d": 85, "Sn 5p": 6, "the rest": 9}, "states_at_the_fermi_level_per_eV_per_atom_of_its_element": {"Ta 5d": 1.01, "Sn 5s": 0.015, "Sn 5p": 0.2}}, "ground_state": {"method": "r²SCAN", "program": "our DFT code", "energy_above_hull_meV_per_atom": 59, "magnetic_order": "none"}, "notes_on_the_results": {"notes": ["Within 1.5 eV of the Fermi level the density of states, per eV and atom and averaged over about 0.1 eV, is highest (1.30) at −1.15 eV. It stays above half of that from −2.43 to −0.68 eV, which reaches beyond those 1.5 eV. Within 1.5 eV of the Fermi level it is lowest (0.33) at +0.50 eV.", "The remaining notes are on the crystal's structure and ground state.", "Another structure of this formula, a measured one (COD 4123983) in space group Pm-3n, lies 59 meV per atom below the crystal."]}, "run_times": {"this_property": ["Our DFT code, r²SCAN single point with density of states (4 atoms, 640 k-points, 4,050-point k-mesh for the density of states): 27 s on 4 vCPUs (Intel Xeon)."]}}